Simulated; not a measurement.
{"film": "TiSi2", "face": "C49-TiSi₂(021)", "precursor": "Ti(C6H6)2", "co_reactants": ["SiH2Cl2"], "abbreviations": {"C6H6": "benzene, C6H6"}, "about": "A calculated cycle of thermal atomic layer deposition (ALD), in growth on one face of the film itself, so it says nothing of nucleation on another material. Its values are calculated, and use a measurement only where they say so. The precursor and the process may never have been tried, and volatility wasn't calculated. * marks an adsorbed species, (g) a gas and (s) a solid. Formulas show which atoms are joined, and no multiple bonds.", "caveat": "In rev-vdW-DF2's tests of this slab with Cl, CO and an adatom, a finer k-mesh than the energies' moved an energy of adsorption by up to 0.010 eV (0.7%), a wider cell (where the site was the same) by 0.01 eV (0.8%), and more held layers by 0.04 eV (3.3%), where the percentages are of those energies' mean size. By rev-vdW-DF2's static energies this ending would take up more Si even at the film's Si-poor limit, so a lone fragment here binds to a face that would probably be partly covered. The solid TiSi2 of a cycle's reactions is the usual form, against which this one's static energy is -0.015 eV an atom in rev-vdW-DF2. The film is taken to be this form of the crystal, though it may grow in another, or be amorphous.", "series": ["Thermal ALD on C49-TiSi₂(021) with SiH2Cl2, in which the metal's precursor changes", "Thermal ALD on C49-TiSi₂(021) from Ti(C6H6)2, in which the co-reactant changes", "Thermal ALD from Ti(C6H6)2 and SiH2Cl2, in which the film or its face changes"], "conditions": "Ti(C6H6)2 at 10 Pa for 2 s, then SiH2Cl2 at 100 Pa for 10 s, each followed by 5 s in vacuum.", "method": {"slab": "The slab was cut from the crystal at rev-vdW-DF2's lattice (a = 3.537, b = 13.585, c = 3.572 Å), and is 8.6 Å thick, with its lowest 56% of atoms held and Si outermost. In rev-vdW-DF2 it had the lowest surface energy, by only 0.1%, of 34 endings of 9 low-index faces that aren't polar, each in its smallest cell, at chemical potentials midway between those of the film's equilibria with its two neighbouring solids.", "dft": "Plane-wave PAW DFT in our DFT code. Each adsorbed fragment and each step was calculated alone on a slab about 11 to 14 Å wide. Learned potentials proposed poses and paths, and rev-vdW-DF2 gave the structures and the adsorbates' harmonic vibrations. r²SCAN+rVV10, optB88-vdW and RPBE are single points on those. optB88-vdW is close kin to rev-vdW-DF2, so their agreement shows little. RPBE has no dispersion, and can leave a molecule unbound on those structures, which acts as a false barrier to its landing, so its kinetics means little for bulky precursors.", "network": "The steps were listed by rule: the loss of each ligand, the scissions of small fragments, chosen transfers of H and of ligands, and the ways to volatile products. A step outside that list may be faster. A metal complex or silane that any of our cycles doses is taken only in the pose in which it lands, even where a step makes it on the face. Some have a form that is lower by 0.2 to about 2 eV, so such a step can be far too slow. A larger ligand breaks down only by the one or two routes that a rough search with the learned potential PET-MAD found easiest, and takes H in one order. That choice matters: for one Ru precursor, adding other cycles' carbon fragments cut the growth 7 to 600 times, and the precursor's own deposition thousands of times.", "rates": "Harmonic transition-state theory, on the adsorbates' own modes less a saddle's lowest, with those under 50 cm⁻¹ raised to that, and ideal gases with their full entropy. There's no tunnelling, and equivalent paths count once. Diffusion and a molecule's landing in its adsorbed state are assumed to have no barrier. An atom joins or leaves a solid, with no barrier, as a bare adatom. On a flat face a lone one usually lies well above the solid, so the last ligand may leave more easily at a real step or island. A metal atom can also do so with one of the face's O, as at a kink, and in a further run with one halogen. Either can give etching, which may or may not be real. Where DFT's layers of a compound film's own elements, or of Al or Zn, gather into islands, atoms also pass straight between those and the solids, which can speed etching as well as growth, though a step's values are a lone adatom's. Other atoms first have to leave theirs.", "simulation": "Our own mean-field rate equations, with 15 sites a nm² and nothing fitted to measurements, ran from the clean face for up to 100 cycles. Residues can go on building up for thousands, so even a growth that isn't marked as still changing may later fall, or stop. By-products never return, one with a metal, Si or B but no C or H leaves no faster than its vapour pressure in that functional allows (where it isn't also a reactant, and the calculated solids and 100 Pa of O2 can make it up; RPBE's is often many powers of ten above the others', and can give false etching), and the face keeps its structure. In a cycle, residues stay on top and block the face, and a solid that their chemical potentials favour is only noted. The precursor was also run by itself, on the steps that all its cycles on this face share, and once more with its metal's carbides, nitrides, oxides and phosphides free to grow and one atomic layer of the film within reach. Any carbon of its own can also become graphite, with no barrier, in a third such run, and in no other. In those three its own O, and its N except on a nitride, are crowded as its other fragments are. No other solid has a surface of its own, so the model can miss the growth of an oxide that ends a real window. The cycles ended sooner only where they repeated exactly, or were very slow to integrate. Any others are marked as still changing if their deposit varied by over 5% plus 0.005 atoms a nm² in the last 30, unless they swing. A swing's mean can depend on the time steps. The metal and each calculated compound of the film's two elements can grow, with no barrier to nucleation or to mixing, though a bare metal atom reaches a compound only through its pure solid, and one atomic layer of the earlier film can react in each cycle, or in the whole of a reactant's run by itself. Many windows rest on that depth. Si or B that nothing takes up stays adsorbed, so its dose limits itself by assumption. Bare foreign adatoms that are under 1e-20 a site name no solid, unless the face also holds islands of them, or bare carbon chains.", "crowding": "A fragment's binding weakens as in DFT's layers of it, or of one with the same two or more atoms other than H, and steeply beyond the densest, which a small cell can make too sharp for a large ligand. Any other, and NH3, is raised by the layer's spreading pressure times its van der Waals footprint, and if it's volatile by at most its binding. Any attraction in DFT's layers is left out, unless single atoms gather into islands. A gas with a calculated vapour pressure counts as volatile above 1e-4 Pa, a sharp switch that can itself start or stop the growth. Only this cycle's own layers lend their curves, so another cycle on this face may crowd the same fragment differently. A molecule that may lie on top of the layer takes almost no room, so one that evaporates slowly can pile up past a layer. A metal complex's saddle is raised as its reactants are, and any other by the mean of its two sides. There are no hydrogen bonds between unlike species, so NH3 and H2O are hindered too much. In 5678 of our rev-vdW-DF2 calculations of a fragment or a saddle in a layer of another, made after this rule was chosen, the mean rise was 0.52 eV, and 0.80 eV by this rule, whose mean error was 0.50 eV (77% of the rises' mean size). 40% of those layers were of O, CO, Cl or F, and 75% on pure metals. A full layer can jam, since a step's products need their whole size in it, which can give a false lack of growth. Growth can be very sensitive to those sizes: making one residue 7% smaller cut one cycle's a hundredfold, and giving fragments that differ only in H their own sizes, in place of one, moved some onsets by over 200 K, in several functionals alike. The model also assumes that H crowds only H, that bare metal atoms crowd only each other, that a co-reactant's own O, N, halogen, Si, B, Al or Zn species crowd only each other (but for O beside a halide or oxide precursor), and that all the rest crowd each other. In DFT's layers those groups do crowd each other. The assumption stands in for a real layer's defects and for reactions on top of it, so the groups' amounts can add up to more than a real face holds. One further run has a single group. Where a layer was calculated in two cells, and its lone fragment binds more strongly in the wider one than in the narrower, that gain is left out, as is any smaller repulsion."}, "checks_against_measurements": ["This model missed our pass mark against published processes (70% of each outcome right, and temperatures within 50 K, better than guessing their median and 75% in order). So did an earlier version, whose cases guided its changes. It ran at its own doses, on flat faces, and is fitted to no case, but wasn't built blind to any. Growth counted, self-limited or not, at any temperature that the paper tried, unless one foreign solid stayed favoured. The figures are rev-vdW-DF2's. Its new cases are too few for a pass. Of 6 processes that grew the metal, it grew it in 3, but all of those are just old cases with one more dose. In 6 that grew an oxide or a nitride, it grew no metal, but nothing else either. For 7 precursors, its temperatures of decomposition were a mean 219 K from the published ones (42% of the absolute temperature; +162 K with its sign), or 120 K (23%; +40 K) if their carbon can become graphite, against 85 K for guessing their median. Many of the published ones are only upper bounds, and one is disputed. On the old cases, which are no test of the changes, it grew the metal in 19 of the 24 that did (RPBE in 4, and rev-vdW-DF2 in 2 if every adsorbate crowds every other), and wrongly in 3 of the 11 that didn't. It was off by 78 K (16%; +58 K) in 18 lowest reported temperatures of growth, against 47 K for guessing, and by 267 K (50%; +255 K) in 8 of decomposition, or 126 K (24%; +37 K) with graphite, against 86 K. Temperatures outside 50 to 650 °C count as those ends, and without graphite 9 of the 15 precursors didn't decompose below 650 °C. Most of the processes that grew the metal burn the ligands of Ru, Rh or Ir, and none confirms the model's growth from a chloride, or of a silicide or an aluminide.", "The model also missed our pass mark on published processes for Co, Cu, Ni, Pt, W and four nitrides, with no silicide or aluminide among them. They were listed beforehand, but the model was then changed after runs on closely related cycles, and a few weren't calculated. In rev-vdW-DF2 it grew the metal in 13 of 15 that did (7 if every adsorbate crowds every other, and 4 in RPBE), though two of those were only a Cu precursor's own decomposition. The count stayed at 13 until more of nitrogen's steps were added, which made it 14, but that came after these results had been seen, so the gain is no test. It grew the metal in just 2 of 12 more that had been set aside as poorer tests. It grew a conducting nitride in 2 of 10 that did, and only from 450 °C. Of 28 that gave an oxide, another nitride or nothing, it wrongly grew the conductor in 11 (4 with that crowding), and nothing in 14. With O₂ or O₃ as the only co-reactant, all 12 processes of Co, Cu, Ni and W really gave oxides, but it gave the metal in 7. It was off by a mean 122 K (23% of the absolute temperature; +89 K with its sign) in 11 lowest reported temperatures of growth, most of all on the nitrides, against 79 K for guessing their median. In 11 temperatures of decomposition, many only bounds and none on Cu or Ni, it was off by 264 K (51%; +264 K), or 135 K (26%; +84 K) with graphite, against 66 K. Those figures count as 650 °C the 2 that didn't grow below that, and the 7 that didn't decompose (1 with graphite).", "Against the tabulated enthalpies of 26 whole reactions of 12 precursors (halides, carbonyls and RuO₄), for each molecule of precursor, the mean absolute error was 1.57 eV (47% of the mean size) in rev-vdW-DF2, 1.59 (47%) in r²SCAN+rVV10, 1.94 (57%) in optB88-vdW and 1.76 (52%) in RPBE. Every one was too far uphill in every method, so the methods' spread doesn't show this error. VASP repeated three of them in all but RPBE, and was a further 0.05 to 0.36 eV uphill (2% to 13% of the error). In rev-vdW-DF2, 93 differences between them of over 0.3 eV (5.1 on average) were 15% off, and 95% had the right sign. So rev-vdW-DF2 missed our pass mark (0.5 eV and 15%). For 3 that burn two precursors' ligands, the mean absolute error was 5.53 eV (8.9% of the mean size) in rev-vdW-DF2, 4.46 (7.1%) in r²SCAN+rVV10, 5.67 (9.1%) in optB88-vdW and 4.88 (7.8%) in RPBE. So rev-vdW-DF2 missed our pass mark (the same).", "Against 15 barriers of small molecules on Ru, Rh, Ir and NiAl, derived from measurements (three are those of functionals that match molecular beams, one of them RPBE), the mean absolute error was 0.41 eV (46% of the mean size) in rev-vdW-DF2, 0.50 (55%) in r²SCAN+rVV10, 0.35 (39%) in optB88-vdW and 0.16 (18%) in RPBE. On average rev-vdW-DF2 put the 7 from the gas 0.56 eV (77%) too low, the 5 splittings on the surface 0.29 eV (31%) too low and the 3 recombinations 0.28 eV (22%) too high. In rev-vdW-DF2, 29 differences between them of over 0.2 eV (0.87 on average) were 58% off, and 86% had the right sign. So rev-vdW-DF2 missed our pass mark (0.2 eV and 25%, with differences under 50% off and 85% right in sign). RPBE met it. Trends between faces are barely tested. No measured case had a halogen, a precursor or a large ligand, or was on Mo or a silicide.", "Against 9 binding energies of H, O and small molecules on Ru, Rh and Ir, derived from measurements, the mean absolute error was 0.33 eV (29% of the mean size) in rev-vdW-DF2, 0.49 (43%) in r²SCAN+rVV10, 0.33 (29%) in optB88-vdW and 0.29 (25%) in RPBE. In rev-vdW-DF2, all of them were too strong. RPBE's error is mostly that of NH₃ and two alkanes, which it binds too weakly or not at all. In rev-vdW-DF2, 7 differences between them of over 0.2 eV (0.61 on average) were 25% off, and 100% had the right sign. So rev-vdW-DF2 missed our pass mark (0.2 eV and 25%, with differences under 50% off and 85% right in sign). Trends between faces are barely tested. No measured case had a halogen, a precursor or a large ligand, or was on Mo or a compound."], "this_network": {"fragments": 74, "steps": {"with a saddle": 87, "with no saddle on their lowest proposed path": 1, "with an estimated top": 2, "dropped, since a fragment of theirs falls apart by itself": 1}, "layers": 13}, "how_steps_are_given": "Each functional's list is the reaction energy and the barrier (electronic, in eV), and log10 of the rate constant per second at 200, 300 and 400 °C. All are for the bare face, and count from reactants that lie apart, so crowding changes them. A rate is the constant times each reactant's coverage, and a landing's is for one site at its dose's pressure. The bonds and the prefactor are rev-vdW-DF2's, and the prefactor goes with the electronic barrier at 300 °C. The lists of fastest steps rank only scissions, chosen transfers and desorption, and not additions or most other reverse steps, which may be faster.", "cycle": {"simulation": "rev-vdW-DF2's at 625 °C", "outcome": "self-limited growth, with solid C favoured; the precursor by itself deposits more if its residues can form TiC", "its last cycle's balance for each Ti atom, to two figures, without traces but with side reactions, which an endless supply of gas can make huge": "1.9 Ti(C6H6)2(g) + 3300 SiH2Cl2(g) → TiSi2(s) + 0.067 TiCl4(g) + 0.87 TiCl3(g) + 2.1 C6H6(g) + 3300 SiCl2(g) + 5.4 C2H2(g) + 3300 H2(g) + 1.1 HCl(g)", "route": "One closed route along that cycle's net flows, for one unit of TiSi2. Others run beside it, so its net reaction needn't be the balance.", "net": {"reaction": "7/3 Ti(C6H6)2(g) + 7 SiH2Cl2(g) → TiSi2(s) + 4/3 TiCl3(g) + 7/3 C6H6(g) + 5 SiCl2(g) + 7 C2H2(g) + 7 H2(g)", "electronic energy, and free energy at 200, 300 and 400 °C with each gas at 1 bar, in eV": {"rev-vdW-DF2": [21.45, 10.61, 8.59, 6.55], "r²SCAN+rVV10": [23.92, 13.08, 11.05, 9.02], "optB88-vdW": [21.13, 10.29, 8.27, 6.23], "RPBE": [18.59, 7.75, 5.73, 3.7]}, "agreement": "The functionals agree on the sign at 300 °C, where they differ by up to 5.32 eV, or 63% of its mean size.", "by_other_methods": {"about": "Enthalpy at 298 K, partly from measurement. The gases and the solid's free atoms are in each method, in Gaussians, with rev-vdW-DF2's vibrations. The atoms condense by their elements' measured enthalpies of sublimation (CRC Handbook, 2000), and a compound forms from its elements in rev-vdW-DF2. It has no spin–orbit coupling, whose lowering of a heavy atom would put deposition further downhill. No rate or simulation uses it. Against the tabulated enthalpies of 12 reductions of gaseous halides and oxides by H₂, the mean absolute error was 0.46 eV (20% of the mean size) in ωB97M-V, 0.55 (23%) in ωB97M(2) and 0.35 (15%) in CCSD(T). So ωB97M-V missed our pass mark (0.5 eV and 15%). On the 26 reactions by which the slabs' methods were checked, the mean absolute error was 0.72 eV (21% of the mean size) in ωB97M-V, 0.85 (25%) in ωB97M(2) and 0.32 (9.4%) in CCSD(T). On the 3 that burn ligands, the mean absolute error was 1.68 eV (2.7% of the mean size) in ωB97M-V, 1.68 (2.7%) in ωB97M(2) and 0.32 (2.1%) in CCSD(T) (on the 1 that gave a value). No scored case had Rh or Ir.", "enthalpy_at_25_°C_eV": {"CCSD(T)": 20.37, "ωB97M-V": 18.78, "ωB97M(2)": 20.5}}}, "doses": [{"dose": "Ti(C6H6)2", "sum": "7/3 Ti(C6H6)2(g) + 14/3 Si* → 7/3 TiSi2(s) + 7/3 C6H6(g) + 7 H2(g) + 7 C2*", "steps": [{"step": "Ti(C6H6)2(g) → Ti(C6H6)2*", "times": "7/3", "rev-vdW-DF2": [-0.89, 0.0, 3.8, 3.7, 3.7], "r²SCAN+rVV10": [-0.98, 0.0, 3.8, 3.7, 3.7], "optB88-vdW": [-1.01, 0.0, 3.8, 3.7, 3.7], "RPBE": [0.12, 0.12, -2.5, -1.9, -1.5]}, {"step": "Ti(C6H6)2* → Ti(C6H6)* + C6H6*", "times": "7/3", "note": "Its top isn't a converged saddle, but is held where a learned potential's was.", "rev-vdW-DF2": [-2.13, 0.21, 10.3, 10.7, 10.9], "r²SCAN+rVV10": [-2.24, 0.14, 11.1, 11.3, 11.5], "optB88-vdW": [-2.12, 0.21, 10.3, 10.7, 11.0], "RPBE": [-1.99, 0.31, 9.2, 9.8, 10.2], "log10_prefactor": 12.5}, {"step": "Ti(C6H6)* → Ti(cyclo[CCHCHCHCHCH])* + H*", "times": "7/3", "rev-vdW-DF2": [0.39, 2.0, -6.8, -3.5, -1.1], "r²SCAN+rVV10": [0.36, 2.1, -7.9, -4.3, -1.8], "optB88-vdW": [0.42, 2.09, -7.8, -4.2, -1.7], "RPBE": [0.51, 2.14, -8.3, -4.7, -2.1], "bonds_at_the_saddle": "C–H 1.62 Å", "log10_prefactor": 14.1}, {"step": "Ti(cyclo[CCHCHCHCHCH])* → Ti* + cyclo[CCHCHCHCHCH]*", "times": "7/3", "rev-vdW-DF2": [0.94, -8.2, -4.5, -1.8], "r²SCAN+rVV10": [0.95, 2.14, -9.3, -5.4, -2.6], "optB88-vdW": [0.86, 1.95, -7.3, -3.7, -1.2], "RPBE": [0.76, 2.07, -8.5, -4.7, -2.0], "bonds_at_the_saddle": "Ti–C 2.40 Å", "log10_prefactor": 13.5}, {"step": "C6H6* → C6H6(g)", "times": "7/3", "rev-vdW-DF2": [0.49, 0.49, 10.6, 11.3, 11.8], "r²SCAN+rVV10": [0.51, 0.51, 10.4, 11.1, 11.6], "optB88-vdW": [0.58, 0.58, 9.6, 10.5, 11.1], "RPBE": [-0.18, 0.0, 13.0, 13.1, 13.1], "log10_prefactor": 15.6}, {"step": "cyclo[CCHCHCHCHCH]* → CHCHCHCHCHC*", "times": "7/3", "rev-vdW-DF2": [0.36, 1.13, 1.0, 2.9, 4.2], "r²SCAN+rVV10": [0.25, 1.21, 0.2, 2.2, 3.7], "optB88-vdW": [0.48, 1.26, -0.4, 1.8, 3.3], "RPBE": [0.85, 1.67, -4.7, -1.8, 0.2], "bonds_at_the_saddle": "C–C 2.15 Å", "log10_prefactor": 12.8}, {"step": "CHCHCHCHCHC* → CHCHCCHCHC* + H*", "times": "7/3", "rev-vdW-DF2": [-0.63, 0.7, 7.0, 8.1, 8.9], "r²SCAN+rVV10": [-0.63, 0.85, 5.5, 6.8, 7.8], "optB88-vdW": [-0.6, 0.71, 7.0, 8.1, 8.9], "RPBE": [-0.31, 0.79, 6.1, 7.4, 8.3], "bonds_at_the_saddle": "C–H 1.57 Å", "log10_prefactor": 14.3}, {"step": "CHCHCCHCHC* → CCHCHCCHC* + H*", "times": "7/3", "rev-vdW-DF2": [0.5, 0.89, 5.7, 7.1, 8.2], "r²SCAN+rVV10": [0.45, 0.9, 5.6, 7.1, 8.1], "optB88-vdW": [0.47, 0.9, 5.6, 7.0, 8.1], "RPBE": [0.35, 0.75, 7.2, 8.4, 9.2], "bonds_at_the_saddle": "C–H 1.59 Å", "log10_prefactor": 15.0}, {"step": "CCHCHCCHC* → CCHCHC* + CHC*", "times": "7/3", "rev-vdW-DF2": [0.37, 1.13, 1.1, 3.1, 4.5], "r²SCAN+rVV10": [0.36, 1.37, -1.5, 1.0, 2.7], "optB88-vdW": [0.41, 1.26, -0.3, 1.9, 3.5], "RPBE": [0.43, 1.43, -2.1, 0.4, 2.2], "bonds_at_the_saddle": "C–C 2.11 Å", "log10_prefactor": 13.0}, {"step": "CCHCHC* → CHCHC* + C*", "times": "7/3", "rev-vdW-DF2": [-0.46, 1.37, -1.1, 1.4, 3.2], "r²SCAN+rVV10": [-0.46, 1.48, -2.2, 0.5, 2.4], "optB88-vdW": [-0.51, 1.33, -0.6, 1.8, 3.5], "RPBE": [-0.29, 1.39, -1.3, 1.2, 3.0], "bonds_at_the_saddle": "C–C 2.14 Å", "log10_prefactor": 13.5}, {"step": "CHCHC* → CHCC* + H*", "times": "7/3", "rev-vdW-DF2": [0.44, 1.53, -1.4, 1.2, 3.0], "r²SCAN+rVV10": [0.39, 1.6, -2.2, 0.5, 2.4], "optB88-vdW": [0.44, 1.59, -2.0, 0.7, 2.6], "RPBE": [0.52, 1.63, -2.5, 0.3, 2.2], "bonds_at_the_saddle": "C–H 1.34 Å", "log10_prefactor": 14.6}, {"step": "CHCC* → C2* + CH*", "times": "7/3", "rev-vdW-DF2": [0.15, 1.49, -2.3, 0.4, 2.2], "r²SCAN+rVV10": [0.05, 1.68, -4.3, -1.3, 0.8], "optB88-vdW": [0.21, 1.51, -2.5, 0.2, 2.1], "RPBE": [0.09, 1.6, -3.4, -0.6, 1.4], "bonds_at_the_saddle": "C–C 2.12 Å", "log10_prefactor": 13.5}, {"step": "CH* + C* → CHC*", "times": "7/3", "rev-vdW-DF2": [0.67, 1.46, -2.6, 0.1, 2.0], "r²SCAN+rVV10": [0.9, 1.62, -4.4, -1.4, 0.7], "optB88-vdW": [0.71, 1.52, -3.3, -0.5, 1.5], "RPBE": [0.62, 1.4, -2.0, 0.6, 2.4], "bonds_at_the_saddle": "C–C 1.98 Å", "log10_prefactor": 12.9}, {"step": "CHC* → C2* + H*", "times": "14/3", "rev-vdW-DF2": [0.37, 1.25, 1.1, 3.2, 4.7], "r²SCAN+rVV10": [0.26, 1.29, 0.8, 2.9, 4.5], "optB88-vdW": [0.4, 1.29, 0.8, 2.9, 4.5], "RPBE": [0.35, 1.34, 0.1, 2.4, 4.0], "bonds_at_the_saddle": "C–H 1.50 Å", "log10_prefactor": 14.2}, {"step": "2 H* → H2*", "times": "7", "note": "Its top is the highest of several saddles.", "rev-vdW-DF2": [0.77, 0.95, 3.6, 5.5, 6.8], "r²SCAN+rVV10": [0.99, 1.16, 1.5, 3.7, 5.3], "optB88-vdW": [0.72, 0.92, 4.0, 5.9, 7.1], "RPBE": [0.57, 0.84, 4.9, 6.5, 7.7], "bonds_at_the_saddle": "H–H 0.77 Å", "log10_prefactor": 13.9}, {"step": "H2* → H2(g)", "times": "7", "rev-vdW-DF2": [0.05, 0.05, 11.1, 11.0, 11.0], "r²SCAN+rVV10": [0.04, 0.04, 11.2, 11.1, 11.0], "optB88-vdW": [0.06, 0.06, 11.0, 10.9, 10.9], "RPBE": [-0.01, 0.0, 11.7, 11.5, 11.4], "log10_prefactor": 11.5}, {"step": "Ti* → Ti(s)", "times": "7/3", "reaction_energy_eV": {"rev-vdW-DF2": 0.47, "r²SCAN+rVV10": 0.6, "optB88-vdW": 0.43, "RPBE": 0.49}}, {"step": "1/2 Ti(s) + Si* → 1/2 TiSi2(s)", "times": "14/3", "reaction_energy_eV": {"rev-vdW-DF2": -0.81, "r²SCAN+rVV10": -0.82, "optB88-vdW": -0.71, "RPBE": -0.78}}]}, {"dose": "SiH2Cl2", "sum": "4/3 TiSi2(s) + 7 SiH2Cl2(g) + 7 C2* → 4/3 TiCl3(g) + 5 SiCl2(g) + 7 C2H2(g) + 14/3 Si*", "steps": [{"step": "SiH2Cl2(g) → SiH2Cl2*", "times": "7", "rev-vdW-DF2": [-0.33, 0.0, 4.9, 4.8, 4.6], "r²SCAN+rVV10": [-0.33, 0.0, 4.9, 4.9, 4.6], "optB88-vdW": [-0.41, 0.0, 4.9, 4.9, 4.8], "RPBE": [0.16, 0.16, 0.0, 0.5, 0.9]}, {"step": "SiH2Cl2* → SiHCl2* + H*", "times": "7", "note": "Its lowest proposed path had no saddle. Any further barrier is the height of a pose on that path over the lowest one.", "rev-vdW-DF2": [-1.03, 0.04, 12.2, 12.4, 12.4], "r²SCAN+rVV10": [-1.17, 0.05, 12.1, 12.2, 12.3], "optB88-vdW": [-0.89, 0.09, 11.7, 11.9, 12.0], "RPBE": [-0.62, 0.23, 10.2, 10.6, 11.0], "log10_prefactor": 12.7}, {"step": "SiHCl2* → SiHCl* + Cl*", "times": "2", "rev-vdW-DF2": [-0.45, 0.58, 6.5, 7.5, 8.3], "r²SCAN+rVV10": [-0.54, 0.66, 5.6, 6.8, 7.6], "optB88-vdW": [-0.4, 0.65, 5.8, 6.9, 7.7], "RPBE": [-0.38, 0.77, 4.5, 5.9, 6.8], "bonds_at_the_saddle": "Si–Cl 2.75 Å", "log10_prefactor": 12.6}, {"step": "SiHCl2* → SiCl2* + H*", "times": "5", "rev-vdW-DF2": [-0.21, 0.46, 8.7, 9.5, 10.0], "r²SCAN+rVV10": [-0.31, 0.57, 7.6, 8.5, 9.2], "optB88-vdW": [-0.16, 0.48, 8.5, 9.3, 9.9], "RPBE": [-0.25, 0.52, 8.2, 9.0, 9.6], "bonds_at_the_saddle": "Si–H 2.22 Å", "log10_prefactor": 13.6}, {"step": "SiCl2* → SiCl2(g)", "times": "5", "rev-vdW-DF2": [2.13, 2.13, -4.8, -1.1, 1.5], "r²SCAN+rVV10": [2.53, 2.53, -9.1, -4.6, -1.5], "optB88-vdW": [2.08, 2.08, -4.3, -0.7, 1.9], "RPBE": [1.49, 1.49, 2.0, 4.5, 6.3], "log10_prefactor": 17.6}, {"step": "SiHCl* → SiCl* + H*", "times": "2", "rev-vdW-DF2": [-0.48, 0.24, 11.1, 11.5, 11.7], "r²SCAN+rVV10": [-0.5, 0.36, 9.9, 10.5, 10.9], "optB88-vdW": [-0.36, 0.36, 9.8, 10.4, 10.8], "RPBE": [-0.42, 0.31, 10.4, 10.9, 11.2], "bonds_at_the_saddle": "Si–H 2.17 Å", "log10_prefactor": 13.6}, {"step": "SiCl* → Cl* + Si*", "times": "2", "rev-vdW-DF2": [-0.18, 0.71, 5.0, 6.3, 7.2], "r²SCAN+rVV10": [-0.22, 0.82, 3.9, 5.4, 6.4], "optB88-vdW": [-0.23, 0.74, 4.7, 6.0, 7.0], "RPBE": [0.05, 0.78, 4.3, 5.7, 6.7], "bonds_at_the_saddle": "Si–Cl 2.57 Å", "log10_prefactor": 12.6}, {"step": "C2* + H* → CHC*", "times": "7", "rev-vdW-DF2": [-0.37, 0.89, 4.1, 5.8, 6.9], "r²SCAN+rVV10": [-0.26, 1.03, 2.7, 4.5, 5.9], "optB88-vdW": [-0.4, 0.88, 4.2, 5.8, 6.9], "RPBE": [-0.35, 0.99, 3.0, 4.9, 6.1], "bonds_at_the_saddle": "C–H 1.50 Å", "log10_prefactor": 13.6}, {"step": "CHC* + H* → C2H2*", "times": "7", "rev-vdW-DF2": [-0.1, 0.41, 8.8, 9.5, 10.0], "r²SCAN+rVV10": [-0.15, 0.45, 8.3, 9.1, 9.7], "optB88-vdW": [-0.12, 0.44, 8.4, 9.2, 9.7], "RPBE": [-0.25, 0.41, 8.7, 9.5, 10.0], "bonds_at_the_saddle": "C–H 1.56 Å", "log10_prefactor": 13.1}, {"step": "C2H2* → C2H2(g)", "times": "7", "rev-vdW-DF2": [2.42, 2.42, -7.8, -3.4, -0.4], "r²SCAN+rVV10": [2.62, 2.62, -9.9, -5.2, -1.9], "optB88-vdW": [2.34, 2.34, -6.9, -2.7, 0.2], "RPBE": [1.76, 1.76, -0.8, 2.3, 4.5], "log10_prefactor": 17.8}, {"step": "1/2 TiSi2(s) → 1/2 Ti(s) + Si*", "times": "8/3", "reaction_energy_eV": {"rev-vdW-DF2": 0.81, "r²SCAN+rVV10": 0.82, "optB88-vdW": 0.71, "RPBE": 0.78}}, {"step": "Ti(s) → Ti*", "times": "4/3", "reaction_energy_eV": {"rev-vdW-DF2": -0.47, "r²SCAN+rVV10": -0.6, "optB88-vdW": -0.43, "RPBE": -0.49}}, {"step": "Ti* + Cl* → TiCl*", "times": "4/3", "rev-vdW-DF2": [-0.67, 0.54, 7.0, 8.0, 8.7], "r²SCAN+rVV10": [-0.66, 0.69, 5.4, 6.7, 7.6], "optB88-vdW": [-0.74, 0.46, 7.9, 8.7, 9.3], "RPBE": [-0.89, 0.64, 5.9, 7.1, 7.9], "bonds_at_the_saddle": "Ti–Cl 2.95 Å", "log10_prefactor": 12.8}, {"step": "TiCl* + Cl* → TiCl2*", "times": "4/3", "rev-vdW-DF2": [0.32, 0.61, 6.3, 7.5, 8.2], "r²SCAN+rVV10": [0.4, 0.54, 7.1, 8.1, 8.8], "optB88-vdW": [0.3, 0.57, 6.8, 7.8, 8.6], "RPBE": [0.35, 0.37, 8.9, 9.6, 10.1], "bonds_at_the_saddle": "Ti–Cl 3.16 Å", "log10_prefactor": 12.8}, {"step": "TiCl2* + Cl* → TiCl3*", "times": "4/3", "rev-vdW-DF2": [0.18, 0.63, 5.9, 7.1, 7.9], "r²SCAN+rVV10": [0.18, 0.71, 5.0, 6.3, 7.3], "optB88-vdW": [0.02, 0.45, 7.8, 8.6, 9.2], "RPBE": [0.4, 0.49, 7.4, 8.3, 9.0], "bonds_at_the_saddle": "Ti–Cl 3.35 Å", "log10_prefactor": 12.6}, {"step": "TiCl3* → TiCl3(g)", "times": "4/3", "rev-vdW-DF2": [2.46, 2.46, -7.1, -2.7, 0.3], "r²SCAN+rVV10": [2.42, 2.42, -6.6, -2.3, 0.6], "optB88-vdW": [2.48, 2.48, -7.3, -2.9, 0.2], "RPBE": [0.9, 0.9, 9.5, 11.0, 12.0], "log10_prefactor": 18.9}]}]}, "competing_reactions": {"fastest_steps_of_each_reactant_and_ligand": {"Ti(C6H6)2*": [{"step": "Ti(C6H6)2* → Ti(C6H6)* + C6H6*", "values": "as above"}, {"step": "Ti(C6H6)2* → Ti(C6H6)2(g)", "rev-vdW-DF2": [0.89, 0.89, 8.4, 9.8, 10.8], "r²SCAN+rVV10": [0.98, 0.98, 7.4, 9.0, 10.1], "optB88-vdW": [1.01, 1.01, 7.1, 8.7, 9.9], "RPBE": [-0.12, 0.0, 13.0, 13.1, 13.1], "log10_prefactor": 17.6}, {"step": "Ti(C6H6)2* → Ti(cyclo[CCHCHCHCHCH])(C6H6)* + H*", "rev-vdW-DF2": [-1.4, 0.46, 8.1, 8.7, 9.2], "r²SCAN+rVV10": [-1.56, 0.45, 8.1, 8.7, 9.2], "optB88-vdW": [-1.35, 0.55, 7.0, 7.8, 8.4], "RPBE": [-0.73, 1.11, 1.1, 3.0, 4.3], "bonds_at_the_saddle": "C–H 1.70 Å", "log10_prefactor": 12.7}], "SiH2Cl2*": [{"step": "SiH2Cl2* → SiH2Cl2(g)", "rev-vdW-DF2": [0.33, 0.33, 12.7, 13.1, 13.1], "r²SCAN+rVV10": [0.33, 0.33, 12.7, 13.1, 13.1], "optB88-vdW": [0.41, 0.41, 11.8, 12.4, 12.7], "RPBE": [-0.16, 0.0, 13.0, 13.1, 13.1], "log10_prefactor": 15.9}, {"step": "SiH2Cl2* → SiHCl2* + H*", "values": "as above"}, {"step": "SiH2Cl2* → SiH2Cl* + Cl*", "note": "Its top is the highest of several saddles.", "rev-vdW-DF2": [-1.32, 0.3, 8.7, 9.2, 9.5], "r²SCAN+rVV10": [-1.44, 0.41, 7.5, 8.2, 8.7], "optB88-vdW": [-1.19, 0.47, 7.0, 7.8, 8.3], "RPBE": [-0.82, 0.83, 3.1, 4.6, 5.6], "bonds_at_the_saddle": "Cl–Si 2.56 Å", "log10_prefactor": 11.8}], "C6H6*": [{"step": "C6H6* → C6H6(g)", "values": "as above"}, {"step": "C6H6* → cyclo[CCHCHCHCHCH]* + H*", "rev-vdW-DF2": [-0.36, 1.11, 1.9, 3.7, 5.0], "r²SCAN+rVV10": [-0.51, 1.12, 1.8, 3.6, 4.9], "optB88-vdW": [-0.28, 1.25, 0.4, 2.5, 3.9], "RPBE": [-0.01, 1.47, -1.9, 0.6, 2.3], "bonds_at_the_saddle": "C–H 1.54 Å", "log10_prefactor": 13.5}]}, "the_precursor_alone": {"about": "One dose and purge of the precursor on the clean face at 400 °C, in rev-vdW-DF2's simulation.", "gases_given_off_less_taken_up_per_nm2": {"Ti(C6H6)2(g)": -2.8, "C6H6(g)": 2.8, "H2(g)": 0.84}, "left_on_each_nm2": {"Si*": 3.8, "Ti(C6H6)*": 1.5, "Ti(cyclo[CCHCHCHCHCH])*": 1.2, "C*": 0.17, "CHCC*": 0.15}, "one_of_its_routes": "Ti(C6H6)2(g) → Ti(C6H6)* + C6H6(g)", "steps": [{"step": "Ti(C6H6)2(g) → Ti(C6H6)2*", "values": "as above"}, {"step": "Ti(C6H6)2* → Ti(C6H6)* + C6H6*", "values": "as above"}, {"step": "C6H6* → C6H6(g)", "values": "as above"}]}, "by_thermodynamics": {"about": "Each reactant's most favourable overall reaction by itself or with the film, whatever its rate, among the calculated solids and this network's gases, by rev-vdW-DF2's free energy at 300 °C.", "Ti(C6H6)2": {"reaction": "11/3 TiSi2(s) + Ti(C6H6)2(g) → 22/3 SiC(s) + 14/3 TiC(s) + 6 H2(g)", "electronic energy, and free energy at 200, 300 and 400 °C with each gas at 1 bar, in eV": {"rev-vdW-DF2": [-7.34, -10.82, -11.26, -11.71], "r²SCAN+rVV10": [-8.46, -11.94, -12.38, -12.83], "optB88-vdW": [-8.57, -12.06, -12.5, -12.94], "RPBE": [-3.39, -6.87, -7.31, -7.76]}, "agreement": "The functionals agree on the sign at 300 °C, where they differ by up to 5.19 eV, or 48% of its mean size."}, "SiH2Cl2": {"reaction": "1/2 TiSi2(s) + SiH2Cl2(g) → 2 Si(s) + 1/2 TiCl4(g) + H2(g)", "electronic energy, and free energy at 200, 300 and 400 °C with each gas at 1 bar, in eV": {"rev-vdW-DF2": [-0.24, -0.46, -0.5, -0.54], "r²SCAN+rVV10": [-0.2, -0.42, -0.46, -0.5], "optB88-vdW": [-0.43, -0.65, -0.69, -0.73], "RPBE": [-0.13, -0.35, -0.39, -0.43]}, "agreement": "The functionals agree on the sign at 300 °C, where they differ by up to 0.30 eV, or 59% of its mean size."}}, "decomposition_in_the_gas": {"method": "Single points in Gaussian bases in our DFT code, on PBE0-D3(BJ) structures, for the single steps that a search with the learned potential OrbMol-v2 found likeliest. Saddles have transition-state theory's rates, and bonds that break without one a ceiling, from rejoining at every collision. The rates are for 10 Pa of the vapour in 100 Pa of N2, and are forward ones alone, so less is lost where the products rejoin. Surfaces, chains and routes of several steps aren't counted, and can be far faster. Against 5 measured rates of silanes' and aluminium alkyls' eliminations at high pressure, the rates were off by a mean factor of 18.1 in ωB97M-V, 19.8 in PBE0-D3(BJ) and 86.0 in r²SCAN-D4. As free-energy barriers, in ωB97M-V, 8 differences between them of over 0.2 eV (0.68 on average) were 29% off, and 100% had the right sign. So ωB97M-V missed our pass mark (tenfold, with differences under 50% off and 85% right in sign). No transition metal's rate was checked, nor the slowing at low pressure. These rates aren't in the simulation.", "Ti(C6H6)2": {"fastest_at_400_°C": "Ti(C6H6)2 → Ti(C6H6) + C6H6", "doubts": ["Some of these results are doubtful; see the notes after them."], "log10 of a ceiling on the calculated channels' forward rate per second at 200, 300 and 400 °C": {"ωB97M-V": [-10.7, -5.3, -1.5], "PBE0-D3(BJ)": [-13.1, -7.3, -3.2], "r²SCAN-D4": [-14.2, -8.2, -4.0], "ωB97M(2)": [-18.5, -11.7, -7.0], "CCSD(T)": [-18.9, -12.1, -7.3]}, "notes_on_the_results": {"doubts": ["The fastest channel, Ti(C6H6)2 → Ti(C6H6) + C6H6, needs a change of spin, so its real rate may be lower by many powers of ten.", "ωB97M-V's energy of Ti(C6H6)2 → Ti(C6H6) + C6H6 is 75 kJ/mol below CCSD(T)'s 360 (both electronic), so the main value is unsure.", "The energy of Ti(C6H6)2 → Ti(C6H6) + C6H6 by ωB97M(2) lies 39 kJ/mol outside the other functionals' 286 to 318 (all electronic). Either side may be wrong."]}}, "SiH2Cl2": {"fastest_at_400_°C": "SiH2Cl2 → SiHCl + HCl", "log10 of the calculated channels' forward rate per second at 200, 300 and 400 °C": {"ωB97M-V": [-18.9, -13.3, -9.4], "PBE0-D3(BJ)": [-17.4, -12.1, -8.4], "r²SCAN-D4": [-18.2, -12.7, -8.9], "ωB97M(2)": [-19.7, -14.0, -10.0], "CCSD(T)": [-19.3, -13.6, -9.7]}}}}, "simulated_growth": {"about": "Simulated every 25 °C. Growth is the metal's atoms a nm² in the last cycle, and counts from 0.15. It's unlimited, as in chemical vapour deposition, if it's over 30 or if a dose of the precursor by itself still deposits over a quarter as much after 200 to 1,900 s of it, on the shared steps, which lack any traps or routes that this cycle's add. That deposit may then still be changing, by tenfold or more. What one reactant deposits otherwise is named at about that share, and etching is a net loss of the metal. Such rates assume an endless supply of gas. Self-limited growth needn't be saturated, since the cycle may clear the residues that stop a reactant by itself. A window is where growth is self-limited, the metal's share of the deposit is within 9 at.% of the film's, the precursor doesn't go on depositing with its residues, and no foreign solid is named. One is named only if it's favoured at the end of every dose (in unlimited growth, of the precursor's), among the elements and the incomplete set of compounds, nearly all binary, that were calculated. The face also has to hold over one atom a nm² of each of its foreign elements, even if only in whole ligands, so a solid may be favoured within a window too. Of several, the one that gains most for each of its atoms is named, though another may be more stable. All four functionals put every checked deposition from a halide, a carbonyl or RuO4 too far uphill, by about half of its enthalpy's mean size, so a lack of growth, or etching, may be false even where they agree.", "doubt": "Any metal from the precursor by itself grows at this compound face's rates, though it would soon cover the face, so such growth may be false. The precursor's carbon has no sink in the model's main runs, so any that stays shuts the face, and limits the growth by assumption. A lack of deposition by the precursor alone, or a window's upper end, is therefore no sign that it's stable. In the other limit, if its carbon can also become graphite with no barrier, which may be too easy, the precursor alone first goes on depositing at 400 °C in rev-vdW-DF2. Only bare C atoms and chains become graphite, so any other fragments can jam the face, and delay that by over 100 K. ", "rev-vdW-DF2": {"outcomes": {"50 to 100 °C": "no growth of TiSi2, with solid SiC favoured", "125 to 600 °C": "no growth of TiSi2, with solid C favoured", "625 °C": "self-limited growth, with solid C favoured; the precursor by itself deposits more if its residues can form TiC", "650 °C": "self-limited growth, with solid SiC favoured; the precursor by itself deposits more if its residues can form TiC"}, "°C": [100, 150, 200, 250, 300, 350, 400], "Ti in a cycle": [0, 0, 0, 0, 0, 0.0075, 0.012], "Si in a cycle": [0, 0, 0, -0.0099, 0, 0.015, 0.025], "Ti from the precursor alone, with no sink for its carbon": [0, 0, 0, 0, 0, 0.013, 0.015], "Ti from the precursor alone, if its residues can form solids, and its carbon graphite, with no barrier": [0, 0, 0, 0, 0, 0.014, 0.26], "still_changing_in_the_last_cycle": "275 to 300 and 350 °C", "C left in broken ligands by its first dose": [0.045, 0.071, 0.1, 0.14, 0.22, 1.0, 7.7], "at_400_°C_where_the_cycles_give_no_growth": {"left_on_each_nm2": {"Si*": 13, "CHCC*": 4.5, "CCHCHC*": 0.32, "C2*": 0.15}, "most_limiting_step": "C2H2* → C2H2(g), in the dose and purge of SiH2Cl2. Its barrier on the bare face is 2.42 eV. Made ten times faster both ways, it raises the growth a few cycles later from 0.012 to 0.036, the most of 27 tried that pile up no residue. Over the last 20 of 200 more cycles the mean growth is 0.033 with that haste, and 0.012 without."}}, "r²SCAN+rVV10": {"outcomes": {"50 to 75 °C": "no growth of TiSi2, with solid TiCl3 favoured", "100 to 175 °C": "no growth of TiSi2, with solid SiC favoured", "200 to 300 °C": "no growth of TiSi2, with solid C favoured", "325 °C": "no growth of TiSi2, with solid SiC favoured", "350 °C": "no growth of TiSi2, with solid C favoured", "375 to 400 °C": "no growth of TiSi2, with solid SiC favoured", "425 to 500 °C": "no growth of TiSi2, with solid C favoured", "525 to 650 °C": "self-limited growth, with solid C favoured"}, "°C": [100, 150, 200, 250, 300, 350, 400], "Ti in a cycle": [0, 0, 0, 0, 0, 0, 0.0079], "Si in a cycle": [0, 0, 0, 0, 0, 0, 0.016], "Ti from the precursor alone, with no sink for its carbon": [0, 0, 0, 0, 0, 0, 0.022], "Ti from the precursor alone, if its residues can form solids, and its carbon graphite, with no barrier": [0, 0, 0, 0, 0, 0, 0.046], "still_changing_in_the_last_cycle": "350 °C", "C left in broken ligands by its first dose": [0, 0.0061, 0.01, 0.028, 0.048, 0.18, 1.8], "at_400_°C_where_the_cycles_give_no_growth": {"left_on_each_nm2": {"Si*": 13, "CHCC*": 3.1, "CCHCHC*": 1.4, "Ti(cyclo[CCHCHCHCHCH])*": 0.21}, "most_limiting_step": "None was found within a few cycles, but making SiH2Cl2* → SiHCl2* + H* ten times faster both ways helps later. Over the last 20 of 200 more cycles the mean growth is 0.014 with that haste, and 0.0081 without. No other step was followed so long."}}, "optB88-vdW": {"outcomes": {"50 °C": "no growth of TiSi2, with solid TiCl3 favoured", "75 to 125 °C": "no growth of TiSi2, with solid SiC favoured", "150 to 500 °C": "no growth of TiSi2, with solid C favoured", "525 to 550 °C": "no growth of TiSi2, with solid C favoured; the precursor by itself deposits more if its residues can form TiC", "575 to 650 °C": "self-limited growth, with solid SiC favoured; the precursor by itself deposits more if its residues can form TiC"}, "°C": [100, 150, 200, 250, 300, 350, 400], "Ti in a cycle": [0, 0, 0, 0, 0, 0.017, 0.035], "Si in a cycle": [0, 0, -0.0078, -0.0056, 0.007, 0.034, 0.071], "Ti from the precursor alone, with no sink for its carbon": [0, 0, 0, 0, 0, 0.021, 0], "Ti from the precursor alone, if its residues can form solids, and its carbon graphite, with no barrier": [0, 0, 0, 0, 0, 0.066, 0.96], "still_changing_in_the_last_cycle": "225 to 250 and 350 to 375 °C", "C left in broken ligands by its first dose": [0, 0, 0, 0.015, 0.031, 0.2, 2.0], "at_400_°C_where_the_cycles_give_no_growth": {"left_on_each_nm2": {"Si*": 13, "CHCC*": 4.6, "C*": 0.28, "C2*": 0.14}, "most_limiting_step": "Ti(C6H6)2* → Ti(C6H6)* + C6H6*, in the dose and purge of Ti(C6H6)2. Its barrier on the bare face is 0.21 eV. Made ten times faster both ways, it raises the growth a few cycles later from 0.035 to 0.058, the most of 20 tried that pile up no residue. Over the last 20 of 200 more cycles the mean growth is 0.055 with that haste, and 0.035 without."}}, "RPBE": {"outcomes": {"50 to 650 °C": "no growth of TiSi2"}, "°C": [100, 150, 200, 250, 300, 350, 400], "Ti in a cycle": [0, 0, 0, 0, 0, 0, 0], "Si in a cycle": [0, 0, 0, 0, 0, 0, 0], "Ti from the precursor alone, with no sink for its carbon": [0, 0, 0, 0, 0, 0, 0], "Ti from the precursor alone, if its residues can form solids, and its carbon graphite, with no barrier": [0, 0, 0, 0, 0, 0, 0], "C left in broken ligands by its first dose": [0, 0, 0, 0, 0, 0, 0], "at_400_°C_where_the_cycles_give_no_growth": {"left_on_each_nm2": {"Si*": 3.8}, "most_limiting_step": "Ti(C6H6)2* → Ti(C6H6)* + C6H6*, in the dose and purge of Ti(C6H6)2. Its barrier on the bare face is 0.31 eV. Made ten times faster both ways, it raises the growth a few cycles later from 0.00093 to 0.0096, the most of 9 tried that pile up no residue. Over the last 20 of 200 more cycles the mean growth is 0.0095 with that haste, and 0.00093 without."}}, "rev-vdW-DF2, if every adsorbate crowds every other": {"50 to 75 °C": "no growth of TiSi2, with solid SiC favoured", "100 to 525 °C": "no growth of TiSi2, with solid C favoured", "550 °C": "no growth of TiSi2; the precursor by itself deposits more if its residues can form TiC", "575 to 625 °C": "no growth of TiSi2", "650 °C": "unlimited growth, with solid C favoured"}, "rev-vdW-DF2, if a metal atom can join or leave the film with one halogen, as at a kink": {"50 to 100 °C": "no growth of TiSi2, with solid SiC favoured", "125 to 600 °C": "no growth of TiSi2, with solid C favoured", "625 °C": "self-limited growth, with solid C favoured; the precursor by itself deposits more if its residues can form TiC", "650 °C": "self-limited growth, with solid SiC favoured; the precursor by itself deposits more if its residues can form TiC"}}, "one_simulated_cycle": {"about": "Cycle 5 of rev-vdW-DF2's simulation at 625 °C, on each nm². Only the largest amounts are given.", "doses": [{"dose": "Ti(C6H6)2", "gases_given_off_less_taken_up": {"H2(g)": 0.85, "C6H6(g)": 0.35, "Ti(C6H6)2(g)": -0.32, "C2H2(g)": 0.015}, "left_after_its_purge": {"Si*": 13, "C*": 2.9, "C2*": 1.2, "CHCC*": 0.056}, "change_in_solids": {"TiSi2(s)": 0.3}}, {"dose": "SiH2Cl2", "gases_given_off_less_taken_up": {"SiH2Cl2(g)": -540, "SiCl2(g)": 540, "H2(g)": 540, "C2H2(g)": 0.88, "HCl(g)": 0.18, "TiCl3(g)": 0.14, "TiCl4(g)": 0.011}, "left_after_its_purge": {"Si*": 14, "C*": 3.7, "C2*": 0.058}, "change_in_solids": {"TiSi2(s)": -0.13}}]}, "simulated_window_up_to_400_°C": {"rev-vdW-DF2": "none", "r²SCAN+rVV10": "none", "optB88-vdW": "none", "RPBE": "none", "agreement": "No functional has one.", "rev-vdW-DF2, if every adsorbate crowds every other": "none", "rev-vdW-DF2, if a metal atom can join or leave the film with one halogen, as at a kink": "none"}}